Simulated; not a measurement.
{"formula": "LiBr·H2O", "space_group": "Cmcm", "property": "orbital make-up of the electronic states", "method": {"name": "r²SCAN, with Löwdin's projections of the states", "program": "our DFT code", "known_error": "In our tests on 61 crystals, our DFT code and VASP agreed within 0.05 eV on a centre and 1 point on a share nine times in ten, but another choice of orbitals often changes a share by 10 to 60% of itself, and typically moves a centre by 0.1 eV, or by 0.3 for an early metal's d and 0.7 for a metal's p."}, "notes": ["Our DFT code projects the states on free atoms' orbitals, made orthogonal by Löwdin's method, and our own script averages over energy, so counts and shares are approximate.", "A shell's centre is the mean energy of the middle 80% of its filled states, over all its element's atoms, and its marks are the means around their 10% and 90% points. Its count includes its share of the bonds, so a formally empty shell has one too.", "What a shell has below the lowest energy that is counted, as in the 2s bands of N, O and F, is left out, so its count can be short.", "Energies are from the valence-band top, and states are counted down to −12 eV. A shell may have gaps between its marks, so its centre is a mean and needn't be a level. Weight in a distant band can pull a mark far out, and the centre too.", "The shares of the highest filled and the lowest empty state are means over any states that are degenerate with them. Those within 0.3 eV can differ, since a flatter band nearby can outweigh that state.", "These states are calculated without spin–orbit coupling, which would split Br 4p.", "The remaining notes are on the crystal's structure and ground state.", "The gap in r²SCAN is typically 20 to 30% too narrow, by our tests."], "caution": "Some of these results are doubtful; see the notes after them.", "values": {"filled_shells": {"O 2p": {"electrons_per_atom": 5.1, "centre_eV": -4.84, "lower_mark_eV": -7.9, "upper_mark_eV": -2.3}, "H 1s": {"electrons_per_atom": 0.4, "centre_eV": -7.28, "lower_mark_eV": -7.9, "upper_mark_eV": -3.8}, "Br 4p": {"electrons_per_atom": 5.7, "centre_eV": -0.9, "lower_mark_eV": -1.8, "upper_mark_eV": -0.2}}, "shares_within_0.3_eV_of_the_valence_band_top_percent": {"Br 4p": 96, "O 2p": 3, "H 1s": 1, "the rest": 1}, "shares_within_0.3_eV_of_the_conduction_band_bottom_percent": {"H 1s": 22, "O 2p": 2, "Br 4p": 2, "the rest": 74}, "shares_of_the_highest_filled_state_percent": {"Br 4p": 99, "O 2p": 1}, "shares_of_the_lowest_empty_state_percent": {"H 1s": 21, "O 2p": 2, "the rest": 76}}, "structure": {"cell": {"a": 8.062, "b": 7.97, "c": 7.898}, "sites": [["Li", "4a", 0, 0, 0], ["Li", "4c", 0, 0.3068, 0.25], ["O", "8f", 0, 0.2573, -0.0013], ["H", "16h", 0.0946, 0.3056, 0.5614], ["Br", "8g", 0.2432, 0.0258, 0.25]], "relaxed_in": "r²SCAN", "starting_structure": "a measured one from the Crystallography Open Database"}, "ground_state": {"method": "r²SCAN", "program": "our DFT code", "energy_above_hull_meV_per_atom": 0, "magnetic_order": "none"}, "notes_on_the_results": {"notes": ["The rest of the states lies in shells that aren't named, such as most elements' outer s, or in no orbital, as between the atoms. At the conduction-band bottom it is so large that the named shells are a poor description. Most metals' empty p shells aren't projected on, so their neighbours' counts and shares take in part of that weight."]}, "run_times": {"this_property": ["Our DFT code, r²SCAN single point with density of states (20 atoms, 100 k-points, 700-point k-mesh for the density of states): 14 s on 16 vCPUs (AMD EPYC)."]}}